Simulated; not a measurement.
{"formula": "TlCoPaSe3", "space_group": "Cmcm", "property": "magnetic ground state among collinear orders", "method": {"name": "r²SCAN+rVV10", "program": "dft", "known_error": "On compounds of Ce, Yb and the actinides in our tests, it told rightly whether a magnet has a net moment or is an antiferromagnet in 29 of 41, and gave moments to 30 of 43 that have no magnetic order. Its competing phases and elements may have used any of our builds. Put on one zero, their energies agreed within 0.13 meV per atom in nine of ten, but about one magnetic run in fifty ended in another state."}, "notes": ["The moments are spins alone, and a site's is that within a sphere whose radius is about 0.4 of its atom's shortest bond.", "A label such as Se1 counts that element's sites, in the structure's order.", "The values with spin–orbit coupling rest on a further run, with no atom moved and the spins started along c. All the others leave it out.", "Few compounds of Pa have been made, so a missing competing phase is likelier than usual.", "A partly filled 5f shell has several states in r²SCAN, and a calculation can end in one that is up to 0.1 eV per atom above the lowest, with another gap and another ranking of the magnetic orders.", "The moments on protactinium are the spins alone, without the orbital moment, which opposes the spin and is usually as large or larger. The real moments on protactinium, and their order, may be quite different, or they may vanish.", "r²SCAN+rVV10 can give a metal moments that are too large, or that the real one lacks, and can choose the wrong order.", "r²SCAN puts the magnetic metals Cr, Fe and Co too low in energy beside many of their compounds, so this crystal's energy above the hull may be too high."], "caution": "Some of these results are doubtful; see the notes after them.", "values": {"magnetic_order": "ferrimagnetic", "kind_of_order_is_decided_in_this_method": false, "net_moment_μB_per_formula_unit": 1.0, "magnetisation_T": 0.077, "site_moments_μB": {"Co": 1.83, "Pa": -0.66, "Se1": 0.04, "Se2": 0.03}, "spin_polarisation_at_fermi_level_percent": -100, "whole_band_gap_of_the_insulating_spin_eV": 1.75, "with_spin_orbit": {"sizes_of_spin_moments_μB": {"Co": 1.81, "Pa": 0.59}, "net_spin_moment_μB_per_formula_unit": 1.03}, "without_it_on_the_same_k_points": {"sizes_of_spin_moments_μB": {"Co": 1.83, "Pa": 0.66}, "net_spin_moment_μB_per_formula_unit": 1.0}, "list_of_orders": [{"order": "the ground state's order (spins opposed in all of the Co–Pa pairs at 3.27 Å, none of the Co–Co pairs at 3.89 Å, none of the Pa–Pa pairs at 5.17 Å, none of the Co–Co pairs at 5.27 Å and all of the Co–Pa pairs at 7.48 Å)", "energy_meV_per_magnetic_atom": 0}, {"order": "spins opposed in all of the Co–Pa pairs at 3.27 Å, none of the Co–Co pairs at 3.89 Å, none of the Pa–Pa pairs at 5.17 Å, none of the Co–Co pairs at 5.27 Å and none of the Co–Pa pairs at 7.48 Å", "energy_meV_per_magnetic_atom": 0.3}, {"order": "spins opposed in half of the Co–Pa pairs at 3.27 Å, none of the Co–Co pairs at 3.89 Å, all of the Pa–Pa pairs at 5.17 Å, all of the Co–Co pairs at 5.27 Å and half of the Co–Pa pairs at 7.48 Å (0.5 μB on Pa)", "energy_meV_per_magnetic_atom": 42}]}, "structure": {"cell": {"a": 3.89, "b": 15.019, "c": 10.346}, "sites": [["Tl", "4c", 0, 0.2509, 0.25], ["Co", "4c", 0, 0.5328, 0.25], ["Pa", "4a", 0, 0, 0], ["Se", "4c", 0, 0.9303, 0.25], ["Se", "8f", 0, 0.3688, 0.565]], "relaxed_in": "r²SCAN+rVV10", "starting_structure": "a calculated one from the Alexandria database"}, "ground_state": {"method": "r²SCAN+rVV10", "program": "dft", "energy_above_hull_meV_per_atom": 31}, "notes_on_the_results": {"notes": ["By their coarse meshes of k-points, the list's energies can be several meV off.", "The polarisation is averaged over about 0.1 eV, and is negative since it favours the minority spin.", "The magnetic order is undecided, since the lowest states are too close to rank with confidence. One of them has opposed spins and no net moment, and the values are for another. Spins are opposed in all of the Co–Pa pairs at 3.27 Å and in none of the Co–Co pairs at 3.89 Å.", "This is the lowest state found from 11 collinear starts. The list's distances and energies, per Co or Pa atom, are from rougher runs with fewer k-points, on the structure relaxed from parallel spins. Some spins of a parallel start turned over by themselves, so there is no relaxed parallel state to compare with. The list leaves out further states, from +48 up.", "It is a half-metal, with its gap in the majority spin. r²SCAN puts the filled 5f levels of protactinium too high and the empty ones too low, which can close a gap, and then makes its magnetic order and spin polarisation unreliable.", "The ground state's bands, in r²SCAN+rVV10, touch or overlap only slightly, and that functional can close a real gap."]}}